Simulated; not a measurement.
{"about": "The threshold displacement energy is the least kinetic energy that one atom of a crystal has to be given for a defect to be left behind. It decides which ions and electrons damage the crystal in plasma etching, ion implantation and electron microscopy, and it depends strongly on the direction of the kick.", "case": "Si, bonded to 4 Si, in Si (diamond structure), kicked in one direction (random direction 17, along [0.83 −0.98 −1], 5° from pointing at a bonded neighbour)", "series": ["Displacing Si, bonded to 4 Si, in Si (diamond structure), as the kick's direction (indexed in cubic axes) changes", "Displacing an atom A, bonded to 4 A, in crystals A of the diamond structure, with the kick's direction fixed (random direction 17, along [0.83 −0.98 −1], 5° from pointing at a bonded neighbour), as the crystal changes"], "method": "Born–Oppenheimer molecular dynamics in r²SCAN, in VASP (plane waves to 300 eV, the PAW files Si, one mean-value k-point, no spin, and Gaussian smearing of 0.1 eV), in a cell of 144 atoms at the lattice constants of r²SCAN. One atom of the relaxed crystal is given the kick, and our own velocity Verlet integrator moves the atoms on VASP's forces. Friction on the half of the atoms that lie farthest from the kick stands in for the rest of the crystal. A trajectory ends once every atom is back on a site of its own element, though not necessarily its first one, or once the damage has stopped changing. In this crystal the damage was watched for twice as long as in others, and wasn't relaxed, so it's read from the last, warm frame. Its thresholds may therefore be too low. In a test with a classical potential, 2 of the 18 vacancies that this rule found healed when they were relaxed, and one became a bond defect. In this crystal's own trajectories, some damage healed only after 0.6 to 1.2 ps, but all 16 of the thresholds' pairs that were followed to about 3 ps lasted. The kick is raised in strides of 20%, or more while no atom gets far, and the first stride that leaves damage is halved. Where an atom first went over 1.8 bonds and came back, at under two thirds of the threshold, the kicks 9.5% on either side are tried too.", "limits": "The nuclei are classical and start at rest, with no thermal or zero-point motion, which would blur the threshold. The electrons stay in their lowest state without spin, so excited states and doping play no part. The cell as a whole is neutral, though a vacancy and an interstitial in it can take opposite charges. Damage counts as lasting if it's still there at the end, however small the barrier to its healing, so much of it may not survive at room temperature. A stronger kick doesn't always leave more damage, and a narrow window of damage can be missed between the kicks that were tried, or below them.", "tests_of_the_method": "The cell's size, the friction and the rules for ending a trajectory were tested without DFT, on 180 thresholds in eight classical models of Si, diamond, SiC, GaN, CdTe, quartz and MgO, against longer runs in cells of about 4,000 atoms with no friction, and with the damage relaxed in both. Of the thresholds for any damage, 60% were the same and 86% within 20%, but 8% differed by over a factor of 1.5, and those for a vacancy and an interstitial did about as well. In the same models a search in steps of 9.5% found a lower window of damage in a tenth of the cases, a median 30% lower. The PAW files' errors at short range are from two free atoms' energy in r²SCAN, in VASP at 400 eV, less that with all electrons, in PySCF. Of 24 relaxed vacancy–interstitial pairs that were drawn at random (in Al2O3, AlN, GaAs, Ge, MgO, Si3N4, SiC, SiGe, SiO2), and run for 0.5 ps at about 250 K, 24 lasted. ", "lab_check": "In tetrahedral semiconductors this method passed its check against measurements. It sets r²SCAN's least threshold for a vacancy and an interstitial, over 10 to 16 directions, against one study's least threshold for each atom, as measured by irradiation with electrons: Si in Si, 10.4 against 12.9 eV (−19%, Loferski and Rappaport, Phys. Rev. 111, 432 (1958)); Ge in Ge, 9.52 against 14.5 eV (−34%, Loferski and Rappaport, Phys. Rev. 111, 432 (1958)); C in diamond, 31.1 against 35 eV (−11%, Phys. Rev. B 14, 3690 (1976)); C in SiC (3C), 18 against 21 eV (−14%, Limoge, C. R. Physique 9, 370 (2008)); As in GaAs, 10.4 against 10 eV (+4%, Barry et al., IEEE Trans. Nucl. Sci. 37, 1726 (1990)); P in InP, 10.4 against 8 eV (+30%, Massarani and Bourgoin, Phys. Rev. B 34, 2470 (1986)); Ga in GaN, 23.7 against 19 eV (+25%, IEEE Trans. Nucl. Sci. (2002)). The median error is 19%, against a pass mark of 25%. Of the 13 pairs whose measured values differ by a factor of 1.5 or more, 11 are in the right order, against a mark of 80%, and the error in their log ratios is 32% of those ratios' size, against a mark of 50%. Our rule for an empty site was changed after InP's first results had been seen. That is 7 of the 14 atoms that were planned, and the rest were left out for their cost and their little use in chips. Indium in InP wasn't among them, as its two measurements disagree (3 to 4 eV, and 6.7), but our 10.4 eV is at least 55% over both, and with 6.7 the pairs' order would just miss its mark. Our damage may be among any element and has to last only a picosecond or less, whereas a measurement is put down to one element, and sees only defects that last far longer.", "crystal_in_r²SCAN": {"name": "Si (diamond structure)", "axes_in_which_directions_are_indexed_Å": {"a": [5.44, 0.0, 0.0], "b": [0.0, 5.44, 0.0], "c": [0.0, 0.0, 5.44]}, "volume_per_atom_Å³": 20.12, "masses_Da": {"Si": 28.08}, "shortest_distance_between_the_supercell's_images_Å": 15.9, "the_struck_atom's_bonds_Å": {"Si": [2.36, 2.36, 2.36, 2.36]}, "the_struck_atom's_Bader_charge": 0.0, "mean_Bader_charges": {"Si": 0.0}}, "direction": {"name": "random direction 17, along [0.83 −0.98 −1], 5° from pointing at a bonded neighbour", "unit_vector": [0.508, -0.603, -0.615], "atoms_near_its_line": [{"element": "Si", "ahead_Å": 2.35, "aside_Å": 0.2}, {"element": "Si", "ahead_Å": 3.05, "aside_Å": 2.34}, {"element": "Si", "ahead_Å": 3.31, "aside_Å": 1.95}]}, "threshold_displacement_energy_in_r²SCAN": {"for_any_lasting_damage": {"eV": 13.7, "between_eV": [13.1, 14.3]}, "for_a_vacancy_and_an_interstitial": {"eV": 13.7, "between_eV": [13.1, 14.3]}, "about": "Each is the middle of the two kicks that it lies between. The second needs an empty site: one that is left over when as many sites as possible are each given an atom of their own, within 0.8 of their shortest bond, or 0.65 for an atom of another element that has a nearer site. Since this crystal's frames are warm, the atom that started on a site also fills it from within a whole bond, if it's on no other site. The second is usually sought up to three times the first, or 153 eV. The first also counts switched bonds and swapped atoms. Either counts damage among any of the crystal's elements, and not only the struck one."}, "kicks_tried_in_r²SCAN": [{"kick_eV": 6.91, "outcome": "no damage: the crystal healed", "farthest_move_of_the_struck_atom_Å": 0.75, "most_kinetic_energy_of_another_atom_eV": 4.2, "fs": 172, "steps": 54, "drift_in_energy_as_percent_of_the_kick": 0.1}, {"kick_eV": 8.29, "outcome": "no damage: the crystal healed", "farthest_move_of_the_struck_atom_Å": 0.8, "most_kinetic_energy_of_another_atom_eV": 5.3, "fs": 180, "steps": 59, "drift_in_energy_as_percent_of_the_kick": -0.2}, {"kick_eV": 9.95, "outcome": "no damage: the crystal healed", "farthest_move_of_the_struck_atom_Å": 0.85, "most_kinetic_energy_of_another_atom_eV": 6.5, "fs": 195, "steps": 66, "drift_in_energy_as_percent_of_the_kick": -0.7}, {"kick_eV": 11.9, "outcome": "no damage: the crystal healed", "farthest_move_of_the_struck_atom_Å": 0.91, "most_kinetic_energy_of_another_atom_eV": 8.1, "fs": 245, "steps": 80, "drift_in_energy_as_percent_of_the_kick": -0.7}, {"kick_eV": 13.1, "outcome": "no damage: the crystal healed, after 3 Si atoms had changed places", "farthest_move_of_the_struck_atom_Å": 0.94, "most_kinetic_energy_of_another_atom_eV": 9.0, "fs": 727, "steps": 176, "drift_in_energy_as_percent_of_the_kick": -0.3}, {"kick_eV": 14.3, "outcome": "damage (empty sites: 1 Si; atoms midway into an empty site, as part of a split vacancy: 1 Si; atoms between sites or sharing one: 1 Si)", "farthest_move_of_the_struck_atom_Å": 0.97, "most_kinetic_energy_of_another_atom_eV": 10.0, "fs": 684, "steps": 168, "drift_in_energy_as_percent_of_the_kick": -0.5}], "course_of_the_weakest_damaging_kick_in_r²SCAN": {"kick_eV": 14.3, "columns": ["fs", "the struck atom's distance from its site, Å", "its kinetic energy, eV", "the cell's potential energy, eV"], "rows": [[3.43, 0.34, 13.22, 1.06], [5.84, 0.56, 10.64, 3.49], [8.62, 0.77, 5.87, 7.26], [12.44, 0.93, 0.91, 7.72], [17.21, 0.96, 0.27, 3.88], [25.48, 0.85, 0.75, 3.98], [37.89, 0.62, 0.89, 6.63], [56.49, 0.29, 0.37, 9.7], [82.35, 0.14, 0.04, 10.5]], "highest_potential_energy": {"eV": 11.28, "as_percent_of_the_kick": 79, "fs": 113.1, "the_struck_atom's_distance_from_its_site_Å": 0.28}, "most_kinetic_energy_of_another_atom": {"element": "Si", "eV": 10.02, "fs": 18.6}, "closest_approaches_Å": {"Si–Si": 1.63}, "error_of_the_PAW_files_for_two_free_atoms_that_close_as_percent_of_the_kick": {"Si–Si": -0.5}}, "what_it_leaves_in_r²SCAN": {"kick_eV": 14.3, "the_struck_atom_ends": "on its own site, 0.2 Å from its start", "empty_sites": [{"element": "Si", "from_the_struck_atom's_site_Å": 2.36}], "atoms_out_of_place": 2, "those_atoms": [{"atom": "another Si (number 3)", "moved_Å": 4.67, "nearest_site": "Si", "from_that_site_Å": 2.33, "from_the_nearest_empty_site_or_its_periodic_image_Å": 4.67, "neighbours_Å": [["Si", 2.38], ["Si", 2.4], ["Si", 2.41], ["Si", 2.52], ["Si", 2.73], ["Si", 2.74]]}, {"atom": "another Si (number 130)", "moved_Å": 1.35, "nearest_site": "Si", "from_that_site_Å": 1.09, "from_the_nearest_empty_site_or_its_periodic_image_Å": 1.09, "neighbours_Å": [["Si", 2.45], ["Si", 2.61], ["Si", 2.64], ["Si", 2.66], ["Si", 2.67]], "note": "It's the middle of a split vacancy."}], "atoms_that_took_a_like_atom's_site": 0}, "energies_by_method": {"about": "Single points in VASP, without spin, on the r²SCAN structures from the kick of 14.3 eV, each less the perfect cell's energy in the same method. They show how far the methods agree on the energies behind the threshold, and aren't thresholds themselves.", "potential_energy_of_its_highest_frame": {"r²SCAN": {"eV": 11.28}, "PBEsol": {"eV": 9.66, "percent_over_r²SCAN": -14.3}, "RPBE": {"eV": 10.26, "percent_over_r²SCAN": -9.0}, "HSE06": {"eV": 11.72, "percent_over_r²SCAN": 3.9}, "with_other_settings": {"r²SCAN on four k-points": {"eV": 11.21, "percent_over_r²SCAN": -0.7}, "r²SCAN at 500 eV, with the PAW files Si_GW": {"eV": 11.21, "percent_over_r²SCAN": -0.6}}, "the_methods_agree_on_its_sign": true}}, "projectiles_from_r²SCAN's_threshold_for_any_damage": {"about": "The least energy with which each could hand a free atom of this element 13.7 eV, in one head-on collision. These aren't a real ion's thresholds: it loses energy on its way in and pushes on several atoms at once, but in a compound can hand on more by way of another element's atom.", "ions_eV": {"H": 102.0, "He": 31.4, "B": 17.1, "F": 14.2, "Ar": 14.1, "As": 17.3, "Xe": 23.6}, "electron_keV": 153.0}, "further_tests": ["When the r²SCAN trajectory of the kick of 14.3 eV was followed further, the crystal still had a vacancy after 2.9 ps."], "structures": {"about": "Lengths are in Å, positions are Cartesian, and atoms are counted from 0.", "primitive_cell": {"symbols": ["Si", "Si"], "cell": [[0.0, 2.72, 2.72], [2.72, 0.0, 2.72], [2.72, 2.72, 0.0]], "positions": [[4.0801, 4.0801, 4.0801], [0.0, 0.0, 0.0]]}, "struck_atom_of_the_primitive_cell": 0, "supercell_in_primitive_vectors": [[-5, 2, 2], [-2, 5, -1], [-1, -2, -2]], "struck_atom_of_the_supercell": {"number": 0, "starts_at": [12.24, -17.68, -4.08]}, "supercell_after_the_kick_of_14.3_eV": {"symbols": ["Si", "Si", "Si", "Si", "Si", "Si", "Si", "Si", "Si", "Si", "Si", "Si", "Si", "Si", "Si", "Si", "Si", "Si", "Si", "Si", "Si", "Si", "Si", "Si", "Si", "Si", "Si", "Si", "Si", "Si", "Si", "Si", "Si", "Si", "Si", "Si", "Si", "Si", "Si", "Si", "Si", "Si", "Si", "Si", "Si", "Si", "Si", "Si", "Si", "Si", "Si", "Si", "Si", "Si", "Si", "Si", "Si", "Si", "Si", "Si", "Si", "Si", "Si", "Si", "Si", "Si", "Si", "Si", "Si", "Si", "Si", "Si", "Si", "Si", "Si", "Si", "Si", "Si", "Si", "Si", "Si", "Si", "Si", "Si", "Si", "Si", "Si", "Si", "Si", "Si", "Si", "Si", "Si", "Si", "Si", "Si", "Si", "Si", "Si", "Si", "Si", "Si", "Si", "Si", "Si", "Si", "Si", "Si", "Si", "Si", "Si", "Si", "Si", "Si", "Si", "Si", "Si", "Si", "Si", "Si", "Si", "Si", "Si", "Si", "Si", "Si", "Si", "Si", "Si", "Si", "Si", "Si", "Si", "Si", "Si", "Si", "Si", "Si", "Si", "Si", "Si", "Si", "Si", "Si"], "cell": [[10.8802, -8.1601, -8.1601], [10.8802, -8.1601, 8.1601], [-10.8802, -8.1601, -8.1601]], "positions": [[12.25, -17.8, -4.25], [8.17, -21.79, -8.19], [17.67, -14.99, -1.39], [16.3, -21.75, -8.12], [6.75, -12.2, -9.61], [2.62, -16.36, -13.54], [9.49, -12.25, -6.83], [5.46, -16.31, -10.88], [9.46, -14.9, -4.03], [5.42, -19.04, -8.15], [12.26, -12.28, -4.1], [8.13, -16.3, -8.18], [12.2, -14.99, -1.39], [8.22, -19.04, -5.45], [14.96, -12.24, -1.37], [10.86, -16.24, -5.34], [17.67, -9.52, -1.35], [13.65, -13.6, -5.46], [17.68, -12.26, 1.33], [13.5, -16.4, -2.83], [20.4, -9.37, 1.39], [16.35, -13.59, -2.72], [4.06, -9.52, -9.58], [0.21, -13.32, -13.52], [6.84, -9.48, -6.8], [2.78, -13.58, -10.86], [9.61, -6.65, -6.72], [5.3, -10.92, -11.01], [6.8, -12.21, -4.09], [2.7, -16.35, -8.14], [9.53, -9.51, -4.09], [5.5, -13.57, -8.17], [12.23, -6.76, -4.02], [8.13, -10.86, -8.2], [9.54, -12.2, -1.37], [5.44, -16.32, -5.43], [12.23, -9.54, -1.37], [8.13, -13.6, -5.44], [14.98, -6.8, -1.35], [10.87, -10.91, -5.44], [12.22, -12.22, 1.38], [8.23, -16.42, -2.79], [14.96, -9.54, 1.38], [10.86, -13.57, -2.72], [17.69, -6.82, 1.36], [13.57, -10.9, -2.72], [17.7, -9.54, 4.06], [13.59, -13.6, 0.01], [1.36, -9.54, -6.82], [-2.74, -13.61, -10.88], [4.09, -6.81, -6.8], [0.01, -10.8, -10.89], [4.09, -9.51, -4.11], [-0.01, -13.63, -8.19], [6.8, -6.79, -4.08], [2.77, -10.89, -8.13], [9.52, -4.08, -3.99], [5.47, -8.15, -8.16], [6.81, -9.54, -1.35], [2.71, -13.59, -5.44], [9.49, -6.8, -1.37], [5.45, -10.85, -5.46], [12.27, -4.07, -1.36], [8.2, -8.1, -5.44], [6.8, -12.2, 1.42], [2.71, -16.27, -2.66], [9.55, -9.51, 1.35], [5.43, -13.6, -2.75], [12.22, -6.79, 1.35], [8.16, -10.86, -2.72], [15.0, -4.1, 1.38], [10.9, -8.15, -2.73], [12.25, -9.49, 4.1], [8.21, -13.69, -0.09], [14.93, -6.81, 4.08], [10.88, -10.87, 0.0], [17.72, -6.9, 6.74], [13.6, -10.87, 2.74], [-1.33, -6.82, -6.78], [-5.44, -10.87, -10.88], [1.35, -6.8, -4.1], [-2.73, -10.89, -8.16], [4.09, -4.07, -4.1], [-0.01, -8.18, -8.14], [1.41, -9.46, -1.33], [-2.74, -13.65, -5.43], [4.1, -6.81, -1.4], [-0.02, -10.9, -5.46], [6.82, -4.08, -1.39], [2.69, -8.15, -5.46], [9.48, -1.34, -1.31], [5.43, -5.44, -5.44], [3.8, -9.7, 1.44], [0.0, -13.56, -2.63], [6.76, -6.89, 1.36], [2.66, -10.85, -2.76], [9.51, -4.13, 1.34], [5.49, -8.17, -2.72], [6.76, -9.56, 4.05], [2.64, -13.42, 0.22], [9.54, -6.79, 4.1], [5.32, -10.86, 0.05], [12.2, -4.1, 4.07], [8.18, -8.18, -0.03], [12.3, -6.71, 6.91], [8.2, -10.9, 2.72], [14.87, -4.13, 6.8], [10.89, -8.14, 2.72], [-1.33, -4.1, -4.07], [-5.48, -8.21, -8.11], [-1.38, -6.8, -1.36], [-5.41, -10.91, -5.4], [1.36, -4.08, -1.35], [-2.72, -8.14, -5.42], [4.03, -1.38, -1.35], [0.0, -5.44, -5.44], [1.38, -6.79, 1.35], [-2.65, -10.87, -2.65], [4.13, -4.09, 1.35], [0.04, -8.17, -2.7], [6.81, -1.38, 1.4], [2.7, -5.42, -2.76], [4.08, -6.86, 4.08], [0.23, -10.71, 0.28], [6.88, -4.08, 4.12], [2.81, -8.11, 0.01], [9.54, -1.35, 4.09], [5.49, -5.46, 0.0], [9.64, -3.97, 6.98], [5.32, -8.28, 2.66], [12.75, -3.16, 10.37], [8.15, -8.18, 5.42], [-1.35, -1.35, -1.36], [-5.56, -5.4, -5.38], [1.31, -1.38, 1.35], [-2.71, -5.45, -2.73], [3.96, 1.35, 1.38], [0.01, -2.72, -2.71], [4.09, -1.39, 4.09], [-0.02, -5.43, -0.03], [6.8, 1.36, 4.08], [2.71, -2.73, 0.04], [3.79, 4.19, 3.89], [-0.01, 0.06, 0.02]]}}, "run_times": ["r²SCAN relaxation of the crystal's own cell in VASP (2 atoms): 25 s on 16 vCPUs (AMD EPYC).", "r²SCAN relaxation in VASP (144 atoms): 186 s on 32 vCPUs (AMD EPYC).", "a leg of a r²SCAN trajectory in VASP, 8 runs (144 atoms): 1,299 to 3,651 s each on 32 vCPUs (AMD EPYC, Intel Xeon).", "single points in VASP (r²SCAN, PBEsol, RPBE), 2 runs (144 atoms): 137 to 143 s each on 32 vCPUs (Intel Xeon).", "single point in VASP (r²SCAN), 4 runs (144 atoms): 172 to 203 s each on 32 vCPUs (AMD EPYC, Intel Xeon).", "single points in VASP (r²SCAN, HSE06), 2 runs (144 atoms): 1,165 to 1,530 s each on 32 vCPUs (AMD EPYC).", "r²SCAN single point in VASP, with Bader's charges by critic2 (144 atoms): 74 s on 32 vCPUs (AMD EPYC)."]}